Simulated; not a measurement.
{"formula": "AgZn2GaS4", "space_group": "I-42m", "property": "Seebeck coefficient against doping and temperature", "of": {"carriers": "electrons"}, "method": {"name": "Boltzmann equation at a constant relaxation time, on r²SCAN's bands with spin–orbit coupling", "program": "Our DFT code and BoltzTraP2 26.3.1"}, "notes": ["BoltzTraP2 interpolated the bands from 182 k-points that symmetry leaves distinct, and misses further points near the edges by about 1 meV.", "Each mass is that of one parabolic band with as many electrons and the same conductivity or Seebeck coefficient.", "The values without an axis are for grains of all orientations side by side.", "While one sign of carrier conducts, the coefficient depends on how the relaxation time changes with energy, and not on its length. The second set of values has scattering in proportion to the density of states, which in doped crystals missed measurements by more, nearly always falling short, and sometimes had the wrong sign.", "The highest power factor is sought among the dopings of 10¹⁷ to 10²¹ per cm³ that give the coefficient the carriers' own sign, and leave the Fermi level within 0.5 eV of the gap.", "Doping only moves the Fermi level in the static crystal's bands, which is crude at 10²¹ per cm³. Phonon drag and polarons are left out, and whether the crystal can be so doped or so heated isn't calculated.", "The remaining notes are on the crystal's structure and ground state.", "r²SCAN puts Cu's and Ag's filled d levels too high, so such a compound's gap is typically 0.6 to 1.1 eV too narrow, and can close."], "caution": "Some of these results are doubtful; see the notes after them.", "structure": {"cell": {"a": 5.553, "c": 10.637}, "sites": [["Ag", "2a", 0, 0, 0], ["Zn", "4d", 0, 0.5, 0.25], ["Ga", "2b", 0, 0, 0.5], ["S", "8i", 0.2313, 0.2313, 0.3702]], "relaxed_in": "r²SCAN", "starting_structure": "a calculated one, made by putting other elements into a structure from the Materials Project or the Crystallography Open Database and relaxing it with the learned potential PET-OMat"}, "values": {"net_doping_per_cm3": [1e+18, 1e+19, 1e+20, 1e+21], "seebeck_coefficient_microvolt_per_K": {"300 K": [-283, -114, -30, null], "600 K": [-374, -187, -60, null], "900 K": [-429, -238, -88, null]}, "seebeck_coefficient_with_scattering_by_density_of_states_microvolt_per_K": {"300 K": [-233, -76, -11, null], "600 K": [-320, -138, -24, null], "900 K": [-371, -182, -40, null]}, "seebeck_coefficient_by_axis_microvolt_per_K": {"a": {"300 K": [-283, -114, -30, null], "600 K": [-374, -187, -60, null], "900 K": [-430, -238, -88, null]}, "c": {"300 K": [-283, -114, -30, null], "600 K": [-374, -187, -60, null], "900 K": [-429, -238, -88, null]}}, "conductivity_over_relaxation_time_1e18_per_ohm_m_s": {"300 K": [0.14, 1.3, 11, null], "600 K": [0.13, 1.3, 10, null], "900 K": [0.12, 1.2, 10, null]}, "conductivity_over_relaxation_time_by_axis_1e18_per_ohm_m_s": {"a": {"300 K": [0.14, 1.3, 10, null], "600 K": [0.13, 1.3, 10, null], "900 K": [0.12, 1.2, 9.9, null]}, "c": {"300 K": [0.14, 1.4, 11, null], "600 K": [0.13, 1.3, 11, null], "900 K": [0.13, 1.2, 10, null]}}, "fermi_level_above_the_conduction_band_bottom_eV": {"300 K": [-0.02, 0.08, 0.35, null], "600 K": [-0.09, 0.05, 0.34, null], "900 K": [-0.19, 0.0, 0.32, null]}, "conductivity_mass_in_electron_masses": {"300 K": [0.2, 0.21, 0.27, null], "600 K": [0.21, 0.22, 0.27, null], "900 K": [0.23, 0.23, 0.28, null]}, "seebeck_mass_in_electron_masses": {"300 K": [0.19, 0.2, 0.22, null], "600 K": [0.2, 0.2, 0.22, null], "900 K": [0.2, 0.2, 0.22, null]}, "highest_power_factor_over_relaxation_time_1e10_W_per_m_K2_s": {"300 K": 1.8, "600 K": 4.8, "900 K": 8.5}, "doping_at_that_power_factor_per_cm3": {"300 K": 8e+18, "600 K": 2e+19, "900 K": 4e+19}, "seebeck_coefficient_at_that_power_factor_microvolt_per_K": {"300 K": -130, "600 K": -134, "900 K": -138}, "gap_of_these_bands_eV": 2.03}, "ground_state": {"method": "r²SCAN", "program": "our DFT code", "energy_above_hull_meV_per_atom": 10, "magnetic_order": "none"}, "repeats": [{"of": "Boltzmann transport at a constant relaxation time", "report": ["Where the record gives no value, any figure that this repeat has for it isn't a value either.", "It rests on VASP's bands in r²SCAN, with spin–orbit coupling. Only the bands were repeated. Any amount by which they were moved apart is set by the first code's gaps, and is unchecked. The interpolation, the sums and what is assumed of the scattering are the same for both codes.", "The bands then have a gap of 2.02 eV.", "At the same dopings, the Seebeck coefficients in μV/K are −283, −113, −30 and none at 300 K; −373, −187, −60 and none at 600 K; −429, −238, −88 and none at 900 K.", "The doped conductivities over the relaxation time, in 10¹⁸/(Ω m s), are 0.14, 1.3, 11 and none at 300 K; 0.13, 1.3, 10 and none at 600 K; 0.12, 1.2, 10 and none at 900 K."], "run_times": {"this_calculation": ["BoltzTraP2, band interpolation and Boltzmann transport (8 atoms, 10 bands, 182 irreducible k-points): 12 s on 4 vCPUs (AMD EPYC).", "BoltzTraP2, band interpolation and search for valleys (8 atoms, 10 bands, 182 irreducible k-points): 10 s on 4 vCPUs (AMD EPYC)."]}}], "notes_on_the_results": {"notes": ["The bands have a gap of 2.03 eV, against a gap of 2.04 eV without spin–orbit coupling.", "Within 0.3 eV of their bottom, the conduction bands have minima at Γ (one valley).", "A null Seebeck coefficient at one doping is where the Fermi level would lie over 0.5 eV beyond the gap, which wasn't calculated."], "on_the_method": {"known_error": "In our only tests with gaps over 1 eV in r²SCAN, on three oxides and TiCoSb, whose gaps reach 2.2 eV, it fell short of all 14 measured coefficients, typically by a third."}}, "run_times": {"this_property": ["Our DFT code, r²SCAN+SOC single point with band energies, 3 runs (8 atoms, 75 k-points): from 12 s (bands at 30 k-points) to 19 s (bands at 84 k-points) on 16 vCPUs (AMD EPYC), summing to 48 s.", "Our DFT code, r²SCAN+SOC single point with band energies (8 atoms, 75 k-points, bands at 7 k-points): 12 s on 4 vCPUs (AMD EPYC).", "BoltzTraP2, band interpolation and Boltzmann transport (8 atoms, 10 bands, 182 irreducible k-points): 11 s on 4 vCPUs (AMD EPYC).", "BoltzTraP2, band interpolation and search for valleys (8 atoms, 10 bands, 182 irreducible k-points): 10 s on 4 vCPUs (AMD EPYC).", "Together these used 15 vCPU-minutes."]}}